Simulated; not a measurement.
{"formula": "ScNbO4", "space_group": "C2/m", "property": "a calculation that gave no result", "of": {"calculation": "a search for hops in a learned potential", "settings": {"ion": "O", "by": "interstitial"}}, "method": {"name": "a search for hops in a learned potential, for the crystal as relaxed in r²SCAN", "program": "UPET 0.3.1, and the DFT code"}, "notes": ["The remaining notes are on the crystal's structure and ground state.", "In a wide-gap oxide of Ti, V, Nb, Ta, Mo or W, the gap in r²SCAN is typically 0 to 15% below the measured edge of absorption, by our tests."], "structure": {"cell": {"a": 12.87, "b": 3.901, "c": 6.855, "beta": 107.11}, "sites": [["Sc", "4i", 0.1982, 0, 0.3022], ["Nb", "4i", 0.1015, 0, 0.7195], ["O", "4i", 0.0517, 0, 0.3658], ["O", "4i", 0.1358, 0, 0.9945], ["O", "4i", 0.25, 0, 0.6445], ["O", "4i", 0.3698, 0, 0.3013]], "relaxed_in": "r²SCAN", "starting_structure": "a calculated one from the Open Quantum Materials Database"}, "ground_state": {"method": "r²SCAN", "program": "dft", "energy_above_hull_meV_per_atom": 21, "magnetic_order": "none"}, "notes_on_the_results": {"notes": ["No barrier is given for interstitial O, since the search in the learned potential failed to reach the saddle of a hop that may decide the barrier, and a second search, in PET-OMat, gave no sound path either. So DFT had no sound path to calculate. The search ran in the learned potential PET-MAD, in a supercell of 72 atoms that repeats every 9.8 Å, with the crystal's lattice held. The interstitial and its saddles were then relaxed again in a cell of 288 atoms (15.8 Å), whose energies are given. The potential has no notion of charge. The interstitial can rest in several forms. Form A is at (0.30, 0.50, 0.00), with 1 Nb at 2.03 Å, 1 Sc at 2.10 Å and 1 O at 1.49 Å. Form B, which is 0.03 eV higher, is at (0.55, 0.31, 0.35), with 1 Nb at 2.06 Å, 1 Sc at 2.19 Å and 1 O at 1.48 Å. Form C, which is 0.10 eV higher, is a pair of O atoms 1.48 Å apart that share one O2 site. Form D, which is 0.26 eV higher, is at (0.10, 0.16, 0.00), with 1 Nb at 2.08 Å, 1 Sc at 2.18 Å and 1 O at 1.49 Å. Form E, which is 0.62 eV higher, is at (0.16, 0.50, 0.82), with 2 Nb at 2.20 Å, 1 Sc at 2.21 Å and 1 O at 1.49 Å. Form G, which is 0.15 eV lower, is a pair of O atoms 2.38 Å apart that share one O1 site. Form F is 0.71 eV higher. Energies are counted from the interstitial's lowest form. The interstitial's lowest hops are one from form A to form D, in which 2 atoms move together, by 0.83 and 0.82 Å, with its saddle at 0.26 eV in the smaller cell; one from form B to form B, of 2.74 Å, at 0.88 eV (1.85 in the smaller cell); another from form B to form B, of 2.74 Å, at 0.89 eV (1.86 in the smaller cell); one from form A to form D, in which 2 atoms move, but not in step, by 2.85 and 0.82 Å, at 1.53 eV; one from form D to form E, in which 2 atoms move, but not in step, by 2.37 and 0.82 Å, at 1.66 eV in the smaller cell. A saddle that is given only for the smaller cell couldn't be followed into the larger. Of 40 candidate hops, 9 were followed to a saddle. As the potential relaxes them, without DFT, the hops that it followed to a saddle cross the crystal along b at 1.53 eV, which is at best an upper limit. That figure doesn't count as a value. Halfway along, and roughly relaxed by the potential in the smaller cell, 2 hops whose saddles weren't reached lie at 0.21 eV (though its saddle is probably over 0.26) and 0.82 eV. The search broke down there, so that is no result. One of their bands had its highest image at 1.47 eV when given up, which is no result either. The search was then repeated with PET-OMat as the potential. As the potential relaxes them, without DFT, the hops that it followed to a saddle cross the crystal along b at 0.44 eV, which fails a check and may be far off. That figure doesn't count as a value. Halfway along, and roughly relaxed by the potential in the smaller cell, one hop whose saddle wasn't reached lies at 1.52 eV. The search broke down there, so that is no result. Its band had its highest image at 13.95 eV when given up, which is no result either. Every barrier, place, length and energy here, but the perfect crystal's, comes from structures that the learned potential relaxed and DFT didn't. Fixed settings of the search for hops, unless a run says otherwise: BFGS relaxes the defect's forms to 0.015 eV/Å or for 150 steps, whichever comes first. Each hop is first relaxed halfway along, in up to 5 of the roomiest ways past the atoms in between. Only hops that may bear on a barrier, and a few more, get a band, by one of those ways. Another way gets one only if its middle lies below that band's top, so a lower way can be missed. A band starts with 5 to 9 images between its ends, and has springs of 1 eV/Å² and the improved tangent. FIRE moves it to 0.3 eV/Å or for 25 steps, and then, with its top image climbing and looser limits for the others, to 0.04 eV/Å or for 80 steps. A band that passes a resting place is split there. A top image that hasn't settled is then moved on its own, by BFGS. A hop is given up if its ends relax to other places, if over 0.12 eV/Å is left on its top image, or if an atom jumps over 2.2 Å between images. In a larger cell BFGS relaxes each form and saddle to 0.01 eV/Å or for 110 steps, with a saddle kept from moving along its unstable mode, or along its band if none is found. It counts as lost there if its fastest atom's distance to one of its 4 nearest neighbours changes by over 0.3 Å. Any band still running 120 minutes into the search is stopped, and so is any relaxation at 180 minutes. Fixed settings of the denser bands in PET-MAD: up to 12 hops that still have no saddle, and may decide the easiest path or the barrier that was asked for, get such bands from two starts, and keep the lower. Those have 7 to 35 images between their ends, whatever number the run has set, and springs of 5 eV/Å². FIRE moves them whole for up to 250 steps, and only then do their top images climb, by BFGS. They are given up 220 minutes into the search, and in this potential the search's other two limits on time are 180 minutes longer than usual. Within one search, any second potential only recalculates the energies, with no atom moved, and its figures aren't given here.", "The remaining notes are on the crystal's structure and ground state.", "The crystal lies 21 meV per atom above another structure of this formula, one from the Materials Project in space group P2/c."]}, "run_times": {"this_calculation": ["The learned potential PET-MAD, relaxations and nudged elastic bands for an interstitial's hops, then single points of the smaller cell in PET-OMat (73 atoms, at least 9 paths, minima and saddles relaxed again with 289 atoms): 4.2 h on 16 vCPUs (AMD EPYC).", "The learned potential PET-OMat, relaxations and nudged elastic bands for an interstitial's hops, then single points of the smaller cell in PET-MAD (73 atoms, at least 24 paths, minima and saddles relaxed again with 289 atoms): 4.1 h on 16 vCPUs (AMD EPYC).", "Together these used 133 vCPU-hours."]}}